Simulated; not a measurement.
{"formula": "Tl2AgVCl6", "space_group": "C2/m", "property": "refractive index and optical absorption", "method": {"name": "r²SCAN+U+rVV10 by independent particles, moved to HSE06's gap, without excitons, local fields, phonons or spin–orbit coupling", "program": "dft", "known_error": "We have no test on magnets, and in our tests on 54 other crystals with direct gaps over 1.2 eV, it missed the refractive index measured below the gap by 3% on average."}, "notes": ["The onsets share the error of HSE06's gap. In our tests on 44 magnetic insulators of 3d metals, HSE06 missed the measured gap, mostly an edge of absorption, by 0.7 eV on average, and was usually too wide.", "The remaining notes are on the crystal's structure and ground state.", "In our tests on five chlorides and bromides, the gap in r²SCAN with a U was up to 1.5 eV too narrow.", "r²SCAN+U+rVV10 can choose the wrong magnetic order, or give one to a crystal that really has none.", "With a U, an order of the d orbitals can distort a crystal far more than it really does."], "caution": "Some of these results are doubtful; see the notes after them.", "values": {"refractive_index_at_long_wavelengths": 1.97, "electronic_permittivity": 3.89, "refractive_index_at_589_nm": 2.04, "refractive_index_at_589_nm_by_polarisation": {"at 4° from a": 2.02, "along b": 2.02, "nearly perpendicular to the ab plane": 2.08}, "birefringence_at_long_wavelengths": 0.035, "birefringence_at_589_nm": 0.056, "abbe_number": null, "onset_of_direct_absorption_at_1_per_μm_eV": 2.72, "onset_above_band_gap_eV": 0.11, "onset_of_direct_absorption_at_10_per_μm_eV": 4.17, "direct_absorption_at_589_nm_per_μm": 0, "efficiency_of_an_ideal_solar_cell_0.5_μm_thick_by_direct_absorption_percent": 5.1}, "structure": {"cell": {"a": 11.955, "b": 6.867, "c": 6.44, "beta": 91.46}, "sites": [["Tl", "4i", 0.3348, 0, 0.6846], ["Ag", "2a", 0, 0, 0], ["V", "2c", 0, 0, 0.5], ["Cl", "4i", 0.1638, 0, 0.2903], ["Cl", "8j", 0.0833, 0.2476, 0.7149]], "relaxed_in": "r²SCAN+U+rVV10 (U = 1 eV on V)", "starting_structure": "a calculated one, made by putting other elements into a structure from the Materials Project or the Crystallography Open Database and relaxing it with the learned potential PET-OMat"}, "ground_state": {"method": "r²SCAN+U+rVV10", "program": "dft", "energy_above_hull_meV_per_atom": 20, "magnetic_order": "antiferromagnetic"}, "notes_on_the_results": {"notes": ["Every transition is moved up by 1.34 eV, which makes the least direct gap 2.67 eV, as in HSE06. The band gap in HSE06 is 2.62 eV, and without phonons nothing is absorbed between the two.", "The transition across r²SCAN+U+rVV10's least direct gap is forbidden or nearly so: its Kane energy 2|p|²/m is under 0.01 eV. No transition at that point up to 3.0 eV higher has a mean Kane energy of 1 eV.", "Some polarisation reaches 1 per μm at 2.70 eV, and at 2.89 eV all of them do, a spread of 0.19 eV. The first polarisation lies at 31° from c and the last at 12° from a, 69° apart.", "Up to 10 eV, the mean ε₂, smoothed by 0.1 eV, has peaks of 0.58 at 2.9 eV, 0.94 at 4.1 eV, 5.5 at 6.6 eV and 5.3 at 7.8 eV.", "The mean index rises by 0.0742 from 656 to 486 nm, for an Abbe number of 14.0, which doesn't count, since the crystal absorbs at or near those wavelengths.", "Sunlight (AM1.5G) offers 4.8 mA/cm² above the band gap of 2.62 eV, of which a film 500 nm thick on a mirror, with no reflection at its front, absorbs 2.4 by direct transitions. With only the radiative loss of a perfect absorber with that gap, a film's efficiency would be 5.1%. That is as uncertain as the absorption near the edge.", "The shift exceeds the gap that it corrects, so the strength of the absorption near the edge is uncertain. Where that absorption is strong, the index is uncertain too, even at long wavelengths. In a magnet one shift for all transitions is crude, and those within an ion's own shell, which colour many such crystals, are missing. If p, d or f levels of Tl form a band edge, spin–orbit coupling mixes them, which can brighten a weak or forbidden transition, though not one that parity forbids, and can shrink the spread between polarisations.", "The remaining notes are on the crystal's structure and ground state.", "The crystal's relaxation began in space group P-3m1 with 10 atoms in the primitive cell, and didn't keep that symmetry."]}, "run_times": {"this_property": ["HSE06 single point with band energies (20 atoms, 18 k-points, bands at 6 k-points, spin-polarised): 71 s on 16 vCPUs (AMD EPYC).", "r²SCAN+U+rVV10 single point with independent-particle optics (20 atoms, 96 k-points, 48-point k-mesh for the optics, 205 bands, k·p interpolation between the k-points, spin-polarised): 2.0 min on 16 vCPUs (Intel Xeon).", "r²SCAN+U+rVV10 single point with independent-particle optics (20 atoms, 96 k-points, 1 k-point for the optics, 41 empty bands, spin-polarised): 1.8 min on 16 vCPUs (Intel Xeon).", "Together these used 80 vCPU-minutes."]}}